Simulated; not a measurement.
{"step": "cyclo[CH2CH2CH2CHCHCH]* → chd* + H*", "abbreviations": {"chd": "1,3-cyclohexadiene, C6H8"}, "face": "Ru(10-11)", "about": "Part of a network of reactions for the thermal atomic layer deposition of Ru on itself. The slab was cut from the crystal at rev-vdW-DF2's lattice (a = 2.711, c = 4.276 Å), and is 6.5 Å thick, with its lowest 50% of atoms held. In rev-vdW-DF2 its surface energy is 10% above that of the lowest face that was tried, (0001). In rev-vdW-DF2's tests of this slab with Cl, CO and an adatom, a finer k-mesh than the energies' moved an energy of adsorption by up to 0.02 eV (1.0%), a wider cell (where the site was the same) by 0.008 eV (0.4%), and more held layers by 0.09 eV (4.8%), where the percentages are of those energies' mean size.", "method": "Plane-wave PAW DFT in our DFT code. rev-vdW-DF2 made the structures and vibrations, from starts that learned potentials proposed, and r²SCAN+rVV10, optB88-vdW and RPBE are single points on those structures. optB88-vdW is close kin to rev-vdW-DF2, so their agreement shows little, and RPBE has no dispersion, so it binds large fragments too weakly. A star marks what is adsorbed. Each fragment is alone in its cell on a clean face, where a film that grows is crowded and rough. Energies are electronic, with no zero-point energy unless they say so. The slab is Ru56, with its lowest 28 atoms held, in a cell of 0.93 nm² by 25 Å, with a dipole correction. Its k-mesh is 2×2 shifted for structures and 3×3 for energies, which are extrapolated from a Gaussian smearing of 0.2 eV. Each energy had a search for lower electronic states. rev-vdW-DF2's also tested for a magnet, and the other methods have spin only where it found one. Wavenumbers are with the slab held still, so by the reduced mass the stretch of a bond to one of its atoms is too low, by up to about half where that atom is much the lighter. Reactants and products are each at their lowest found, and apart, from runs that aren't among those timed here. Atoms count as bonded within 1.22 times the sum of their covalent radii plus 0.1 Å, and hollows of different stacking aren't told apart.", "search": "The learned potential PET-MAD began 18 scans and 40 guesses with the bonds half made, and refined the lowest, which it also tried at 24 other places. Another learned potential climbed from 32 copies of the lowest tops. DFT tried 4 of the lowest paths, and a lower one may exist. Moves between sites and conformers are taken to be faster than the step. One calculator jumped between all these structures, which is the likely cause of any warning on its trajectory's energy.", "known_errors": ["Against 15 barriers of small molecules on Ru, Rh, Ir and NiAl, derived from measurements (three are those of functionals that match molecular beams, one of them RPBE), the mean absolute error was 0.41 eV (46% of the mean size) in rev-vdW-DF2, 0.50 (55%) in r²SCAN+rVV10, 0.35 (39%) in optB88-vdW and 0.16 (18%) in RPBE. On average rev-vdW-DF2 put the 7 from the gas 0.56 eV (77%) too low, the 5 splittings on the surface 0.29 eV (31%) too low and the 3 recombinations 0.28 eV (22%) too high. In rev-vdW-DF2, 29 differences between them of over 0.2 eV (0.87 on average) were 58% off, and 86% had the right sign. So rev-vdW-DF2 missed our pass mark (0.2 eV and 25%, with differences under 50% off and 85% right in sign). RPBE met it. Trends between faces are barely tested. No measured case had a halogen, a precursor or a large ligand, or was on Mo or a silicide.", "A random 162 steps were searched again on PET-MAD alone, about three times as hard and from another seed. In rev-vdW-DF2 its top was over 0.1 eV lower (about 14% of a typical barrier) in 24, and that much higher in 11. Only 10 of the lower ones were converged saddles that lead to the products, and those were at most 0.5 eV lower.", "As a test of the program alone, VASP made r²SCAN+rVV10 single points on the same structures for 1099 steps of smaller fragments without spin. Its barriers differed from our DFT code's by a mean 0.004 eV (0.6% of their mean size), and by at most 0.03."], "outcome": "The top is a saddle that was converged on DFT's forces, with a negative curvature along its mode. DFT relaxations from its two sides gave the structures before and after it. Those could stop at 0.05 eV/Å, so either may be a shelf and no true minimum.", "top_above_the_reactants_eV": {"rev-vdW-DF2": 0.04, "r²SCAN+rVV10": 0.04, "optB88-vdW": 0.06, "RPBE": 0.07, "range": "0.03 eV, of values near zero (0.02 eV without RPBE)"}, "reaction_energy_eV": {"rev-vdW-DF2": -0.5, "r²SCAN+rVV10": -0.61, "optB88-vdW": -0.44, "RPBE": -0.32, "range": "0.29 eV, 62% of their mean size (0.17 eV without RPBE)", "signs": "agree"}, "rates": {"about": "By transition-state theory, at kT/h over the highest in free energy of the top and the two sides, with no tunnelling, diffusion or count of equivalent paths. Where two fragments meet, a constant is per site, and is to be multiplied by both coverages. The adsorbate's atoms vibrate harmonically on a rigid slab, with imaginary modes and those under 50 cm⁻¹ raised to that, which understates the entropy of what is loosely bound.", "°C": [200, 300, 400], "forward": {"rev-vdW-DF2_zero_point_change_to_the_top_eV": -0.09, "rev-vdW-DF2_prefactor_over_the_top_at_300_°C_per_s": "6.8e+12", "log10_rate_constant_per_s": {"rev-vdW-DF2": [13.0, 13.1, 13.1], "r²SCAN+rVV10": [13.0, 13.1, 13.1], "optB88-vdW": [13.0, 13.1, 13.1], "RPBE": [13.0, 13.0, 13.0], "range": [0.0, 0.1, 0.1], "range_without_RPBE": [0.0, 0.0, 0.0]}}, "backward": {"rev-vdW-DF2_zero_point_change_to_the_top_eV": 0.01, "rev-vdW-DF2_prefactor_over_the_top_at_300_°C_per_s": "1.1e+13", "log10_rate_constant_per_s": {"rev-vdW-DF2": [6.8, 8.0, 8.8], "r²SCAN+rVV10": [5.7, 7.1, 8.0], "optB88-vdW": [7.5, 8.5, 9.3], "RPBE": [8.7, 9.5, 10.0], "range": [3.0, 2.4, 2.0], "range_without_RPBE": [1.8, 1.4, 1.3]}}}, "in_rev-vdW-DF2": {"apart": {"cyclo[CH2CH2CH2CHCHCH]*": "C to 1 Ru (×5); H to 1 Ru (×2)", "chd*": "C to 2 Ru (×2); H to 1 Ru (×2); C to 1 Ru (×2)", "H*": "H to 3 Ru"}, "along_the_path": {"before": {"eV_against_the_top_on_the_structures_mesh": -0.03, "parting_C5–H6_Å": 1.23, "bonded": "C to 1 Ru (×5); H to 1 Ru (×2)"}, "top": {"eV_against_the_top_on_the_structures_mesh": 0.0, "parting_C5–H6_Å": 1.44, "bonded": "C to 1 Ru (×5); H to 1 Ru (×2)"}, "after": {"eV_against_the_top_on_the_structures_mesh": -0.42, "parting_C5–H6_Å": 2.67, "bonded": "C to 1 Ru (×5); H to 3 Ru; H to 1 Ru"}}, "at_the_top": {"bonds_to_the_slab_Å": {"C1–Ru(s)": [2.18], "C3–Ru(s)": [2.21], "C5–Ru(s)": [2.29], "H6–Ru(s)": [1.74], "C11–Ru(s)": [2.35], "H13–Ru(s)": [1.81], "C14–Ru(s)": [2.2]}, "own_bonds_Å": {"C1–C3": 1.46, "C3–C5": 1.46, "C5–C8": 1.52, "C8–C11": 1.53, "C11–H13": 1.24, "C1–C14": 1.46, "C11–C14": 1.49}, "bader_charge_e": -0.31, "bader_charges_e": {"C1": -0.11, "C3": -0.13, "C5": -0.08, "C8": 0.07, "C11": -0.05, "C14": -0.13}, "work_function_eV": {"clean": 5.2, "with_it": 3.94}, "d_band_centre_of_the_bonded_atoms_when_clean_eV": -1.38, "largest_move_of_a_slab_atom_Å": 0.15, "wavenumbers_cm-1": "661i 95 113 140 243 312 336 389 451 498 508 556 643 681 747 805 821 853 890 902 945 978 1043 1082 1109 1116 1129 1185 1222 1281 1315 1337 1349 1359 1423 1547 1618 1686 2912 2963 2963 2987 2996 3005 3015", "structure_Å": "C1 0.00 0.00 1.88; H2 -1.04 -0.01 2.26; C3 0.73 1.26 2.01; H4 0.12 2.15 2.23; C5 2.13 1.29 2.40; H6 3.11 1.36 1.35; H7 2.45 2.22 2.87; C8 2.66 0.04 3.10; H9 3.76 0.06 3.14; H10 2.29 0.06 4.14; C11 2.17 -1.25 2.44; H12 2.42 -2.14 3.02; H13 3.01 -1.40 1.53; C14 0.75 -1.25 2.00; H15 0.16 -2.13 2.27; Ru(s) -0.37 -0.01 -0.26; Ru(s) 1.88 1.42 0.13; Ru(s) 1.88 -1.43 0.12"}}, "run_times": ["a search for a fragment's poses with the learned potential PET-MAD (71 atoms): 768 s on 16 vCPUs (Intel Xeon).", "a search for a step's saddles with the learned potential PET-MAD (71 atoms): 1,752 s on 16 vCPUs (Intel Xeon).", "rev-vdW-DF2 search for a saddle and its ends in our DFT code, with the learned potential PET-MAD choosing the steps, 2 runs (71 atoms): 882 to 1,681 s each on 16 vCPUs (Intel Xeon).", "rev-vdW-DF2 relaxation of a slab in our DFT code (56 atoms): 27 s on 16 vCPUs (AMD EPYC).", "rev-vdW-DF2 single point on a slab in our DFT code, with a search for lower electronic states, 3 runs (56 to 71 atoms): 19 to 386 s each on 16 vCPUs (AMD EPYC).", "r²SCAN+rVV10 single point on a slab in our DFT code, with a search for lower electronic states, 2 runs (56 to 71 atoms): 107 to 264 s each on 16 vCPUs (AMD EPYC, Intel Xeon).", "optB88-vdW single point on a slab in our DFT code, with a search for lower electronic states, 2 runs (56 to 71 atoms): 46 to 68 s each on 16 vCPUs (AMD EPYC, Intel Xeon).", "RPBE single point on a slab in our DFT code, with a search for lower electronic states, 2 runs (56 to 71 atoms): 29 to 127 s each on 16 vCPUs (AMD EPYC, Intel Xeon).", "searches for saddles and their ends with a learned potential, and not DFT (71 atoms): 16 s on one shared H100.", "rev-vdW-DF2 force constants of an adsorbate by finite differences in our DFT code, 3 runs (71 atoms): 397 to 517 s each on 16 vCPUs (AMD EPYC, Intel Xeon)."]}